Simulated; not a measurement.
{"formula": "NiPd6Cu", "space_group": "C2/m", "property": "plasma frequency and Fermi velocity", "method": {"name": "r²SCAN", "program": "The DFT code and BoltzTraP2 26.3.1", "known_error": "In our tests on 28 metals, its plasma frequencies missed the measured ones by 13% in the median and were mostly too high, most of all in the magnets Fe and FeSn, at 1.7 and 2.6 times the measured."}, "notes": ["These are the figures of the magnetic order that is given, and can change much with that order.", "The remaining notes are on the crystal's structure and ground state.", "r²SCAN can give a metal moments that are too large, or that the real one lacks, and can choose the wrong order."], "caution": "Some of these results are doubtful; see the notes after them.", "values": {"plasma_frequency_eV": null, "rms_fermi_velocity_1e5_m_per_s": null, "resistivity_times_mean_free_path_1e-16_ohm_m2": null, "spin_polarisation_of_current_percent": null}, "structure": {"cell": {"a": 8.596, "b": 3.848, "c": 7.613, "beta": 115.94}, "sites": [["Ni", "2a", 0, 0, 0], ["Pd", "4i", 0.2451, 0, 0.8744], ["Pd", "4i", 0.2505, 0, 0.3753], ["Pd", "4i", 0.4985, 0, 0.753], ["Cu", "2c", 0, 0, 0.5]], "relaxed_in": "r²SCAN", "starting_structure": "a calculated one from the Alexandria database"}, "ground_state": {"method": "r²SCAN", "program": "dft", "energy_above_hull_meV_per_atom": 23, "magnetic_order": "ferromagnetic"}, "notes_on_the_results": {"notes": ["The sums over the Fermi surface are at 300 K, without spin–orbit coupling. The plasma frequency is Drude's, unscreened. All electrons are taken to have one mean free path λ, which isn't calculated. Correlations that make electrons heavier are left out. The figures below failed a check, so they are only a guide, and aren't given as values.", "The plasma frequency is 4.47 eV along b, 4.38 at 7° from c and 3.96 at 7° from the normal to the bc plane, with a root mean square of 4.28. The root-mean-square velocity is 3.06 × 10⁵ m/s.", "The resistivity times λ is 10.2 × 10⁻¹⁶ Ω m² along b, 11.3 at 6° from c and 13.5 at 6° from the normal to the bc plane, with a harmonic mean of 11.5.", "The mean plasma frequency is 3.63 eV for the majority spin and 2.27 eV for the minority spin, which add in squares. In these sums the two spins have 0.17 and 0.88 states per eV and atom, with root-mean-square velocities of 6.39 and 1.78 × 10⁵ m/s. With one relaxation time, the current's spin polarisation is 44%, in favour of the majority spin.", "These figures fail our check of the slopes at some points, where the interpolated ones are about 7% too shallow."]}, "run_times": {"this_property": ["r²SCAN single point with band energies, 42 runs (8 atoms, 864 k-points, spin-polarised): from 25 s (bands at 320 k-points) to 77 s (bands at 463 k-points) on 16 vCPUs, summing to 27 min.", "BoltzTraP2, band interpolation and Boltzmann transport, 3 runs (8 atoms): from 23 s (16 bands, 202 irreducible k-points) to 42 s (17 bands, 1,363 irreducible k-points) on 4 vCPUs (Intel Xeon), summing to 98 s.", "BoltzTraP2, band interpolation and Boltzmann transport, 2 runs (8 atoms, 17 bands): 56 s (3,701 irreducible k-points) and 5.9 min (10,918 irreducible k-points) on 32 vCPUs.", "Together these used 11 vCPU-hours."]}}